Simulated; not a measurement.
{"fragment": "CH2NH2", "formula": "CH4N", "face": "HfN(100)", "about": "Part of a network of reactions for the thermal atomic layer deposition of HfN on itself. The slab was cut from the crystal at rev-vdW-DF2's lattice (a = 4.529 Å), and is 6.9 Å thick, with its lowest 50% of atoms held and Hf and N outermost. In rev-vdW-DF2 it had the lowest surface energy of 6 endings with the film's own formula, of 6 low-index faces that aren't polar, each in its smallest cell. In rev-vdW-DF2's tests of this slab with Cl, CO and an adatom, a finer k-mesh than the energies' moved an energy of adsorption by up to 0.02 eV (1.1%), a wider cell (where the site was the same) by 0.01 eV (0.6%), and more held layers by 0.07 eV (3.0%), where the percentages are of those energies' mean size. Its low work function can bring the program's warning of density in the vacuum, but 7.5 Å more vacuum moved the energies of NH₃, NH₂ and Br by at most 0.001 eV (0.1% of their binding). Vibrations are taken on a rigid slab, so by the reduced mass the stretch of a bond to one of its N, other than H's, can be a quarter or more too low.", "method": "Plane-wave PAW DFT. rev-vdW-DF2 made the structures and vibrations, from starts that learned potentials proposed, and r²SCAN+rVV10, optB88-vdW and RPBE are single points on those structures. optB88-vdW is close kin to rev-vdW-DF2, so their agreement shows little, and RPBE has no dispersion, so it binds large fragments too weakly. A star marks what is adsorbed. Each fragment is alone in its cell on a clean face, where a film that grows is crowded and rough. Energies are electronic, with no zero-point energy unless they say so. The slab is Hf40N40, with its lowest 40 atoms held, in a cell of 1.03 nm² by 22.5 Å, with a dipole correction. Its k-mesh is 2×2 shifted for structures and 3×3 for energies, which are extrapolated from a Gaussian smearing of 0.2 eV. Each energy had a search for lower electronic states. rev-vdW-DF2's also tested for a magnet, and the other methods have spin only where it found one. Free molecules and solids were relaxed in rev-vdW-DF2 too, in cells and meshes of their own, and each method has one cutoff for them and the slab. Atoms count as bonded within 1.22 times the sum of their covalent radii plus 0.1 Å, and hollows of different stacking aren't told apart. Wavenumbers are with the slab held still, so by the reduced mass the stretch of a bond to one of its atoms is too low, by up to about half where that atom is much the lighter.", "search": "The learned potential PET-MAD relaxed 40 starts, which were made by docking it at random sites. It then tried 16 changes to the lowest. Another learned potential relaxed 96 more starts. DFT relaxed 2 of the proposed structures.", "known_errors": ["Against 9 binding energies of H, O and small molecules on Ru, Rh and Ir, derived from measurements, the mean absolute error was 0.33 eV (29% of the mean size) in rev-vdW-DF2, 0.49 (43%) in r²SCAN+rVV10, 0.33 (29%) in optB88-vdW and 0.29 (25%) in RPBE. In rev-vdW-DF2, all of them were too strong. RPBE's error is mostly that of NH₃ and two alkanes, which it binds too weakly or not at all. In rev-vdW-DF2, 7 differences between them of over 0.2 eV (0.61 on average) were 25% off, and 100% had the right sign. So rev-vdW-DF2 missed our pass mark (0.2 eV and 25%, with differences under 50% off and 85% right in sign). Trends between faces are barely tested. No measured case had a halogen, a precursor or a large ligand, or was on Mo or a compound.", "A random 75 early fragments were searched again, about three times as hard and from another seed. In rev-vdW-DF2 that found a state over 0.1 eV lower (3% of a mean formation energy) in 6 of them, by at most 0.8 eV. The larger ones among them had had about 50 to 65 starts on PET-MAD, where later ones have 112."], "formation_energy_eV": {"reaction": "CH4(g) + NH3(g) → CH2NH2* + 1.5 H2(g)", "rev-vdW-DF2": 0.11, "r²SCAN+rVV10": -0.01, "optB88-vdW": -0.03, "RPBE": 0.85, "range": "0.88 eV, 352% of their mean size (0.14 eV without RPBE)", "signs": "too near zero to tell"}, "in_rev-vdW-DF2": {"bonded": "C to 1 Hf; N to 1 Hf", "bonds_to_the_slab_Å": {"C1–Hf(s)": [2.37], "N4–Hf(s)": [2.39]}, "own_bonds_Å": {"C1–H2": 1.1, "C1–H3": 1.11, "C1–N4": 1.53, "N4–H5": 1.03, "N4–H6": 1.03}, "bader_charge_e": -0.62, "bader_charges_e": {"C1": -0.14, "H2": -0.05, "H3": -0.05, "N4": -1.04, "H5": 0.33, "H6": 0.33}, "work_function_eV": {"clean": 2.87, "with_it": 2.75}, "d_band_centre_of_the_bonded_atoms_when_clean_eV": 1.44, "largest_move_of_a_slab_atom_Å": 0.19, "wavenumbers_cm-1": "130 157 179 329 412 490 531 854 1006 1030 1160 1264 1402 1546 2890 2932 3302 3372", "poses_and_their_eV_above_it_on_the_structures_mesh": [["C to 1 Hf; N to 1 Hf", 0.0], ["C to 1 Hf; N to 1 Hf", 0.78]], "structure_Å": "C1 0.00 0.00 2.25; H2 -1.03 -0.24 2.57; H3 0.43 0.60 3.07; N4 0.74 -1.34 2.20; H5 1.73 -1.14 2.39; H6 0.44 -1.96 2.96; Hf(s) -0.13 0.85 0.05; Hf(s) 0.86 -2.18 -0.03"}, "run_times": ["a search for a fragment's poses with the learned potential PET-MAD (86 atoms): 142 s on 16 vCPUs (AMD EPYC).", "relaxations with a learned potential, and not DFT (86 atoms): 19 s on one shared H100.", "rev-vdW-DF2 relaxation of a slab, 3 runs (80 to 86 atoms): 41 to 182 s each on 16 vCPUs (AMD EPYC, Intel Xeon).", "rev-vdW-DF2 single point on a slab, with a search for lower electronic states, 3 runs (80 to 86 atoms): 29 to 2,060 s each on 16 vCPUs (AMD EPYC, Intel Xeon).", "r²SCAN+rVV10 single point on a slab, with a search for lower electronic states, 2 runs (80 to 86 atoms): 163 to 399 s each on 16 vCPUs (AMD EPYC, Intel Xeon).", "optB88-vdW single point on a slab, with a search for lower electronic states, 2 runs (80 to 86 atoms): 142 to 164 s each on 16 vCPUs (Intel Xeon).", "RPBE single point on a slab, with a search for lower electronic states, 2 runs (80 to 86 atoms): 51 to 156 s each on 16 vCPUs (AMD EPYC, Intel Xeon).", "rev-vdW-DF2 force constants of an adsorbate by finite differences in the DFT code (86 atoms): 676 s on 16 vCPUs (AMD EPYC)."]}